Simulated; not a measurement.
{"formula": "Y3Mg3PdCuGa", "space_group": "P-6", "property": "orbital make-up of the electronic states", "method": {"name": "r²SCAN, with Löwdin's projections of the states", "program": "our DFT code", "known_error": "In our tests on 61 crystals, our DFT code and VASP agreed within 0.05 eV on a centre and 1 point on a share nine times in ten, but another choice of orbitals often changes a share by 10 to 60% of itself, and typically moves a centre by 0.1 eV, or by 0.3 for an early metal's d and 0.7 for a metal's p."}, "notes": ["Our DFT code projects the states on free atoms' orbitals, made orthogonal by Löwdin's method, and our own script averages over energy, so counts and shares are approximate.", "A shell's centre is the mean energy of the middle 80% of its filled states, over all its element's atoms, and its marks are the means around their 10% and 90% points. Its count includes its share of the bonds, so a formally empty shell has one too.", "Energies are from the Fermi level, and states are counted down to −12 eV, or −17 for Y 4d, Ga 4s and Ga 4p. A shell may have gaps between its marks, so its centre is a mean and needn't be a level. Weight in a distant band can pull a mark far out, and the centre too.", "Densities of states are of both spins, and are converged to about 5%, except beside narrow peaks and in dips. Those at the Fermi level are averaged over about 0.1 eV, so beside a steep edge they take in its tail.", "The rest of the states lies in shells that aren't named, such as most elements' outer s, or in no orbital, as between the atoms. Most metals' empty p shells aren't projected on, so their neighbours' counts and shares take in part of that weight.", "The d shell of Y is wide enough to take in part of the neighbours' states, so its weight in the filled states and at the Fermi level can be too high."], "structure": {"cell": {"a": 7.582, "c": 3.96}, "sites": [["Y", "3j", 0.3217, 0.0734, 0], ["Mg", "3k", 0.0902, 0.6623, 0.5], ["Pd", "1b", 0, 0, 0.5], ["Cu", "1c", "1/3", "2/3", 0], ["Ga", "1f", "2/3", "1/3", 0.5]], "relaxed_in": "r²SCAN", "starting_structure": "a calculated one from the Open Quantum Materials Database"}, "values": {"filled_shells": {"Y 4d": {"electrons_per_atom": 2.2, "centre_eV": -1.73, "lower_mark_eV": -4.3, "upper_mark_eV": -0.2}, "Pd 4d": {"electrons_per_atom": 9.3, "centre_eV": -3.46, "lower_mark_eV": -3.8, "upper_mark_eV": -2.8}, "Cu 3d": {"electrons_per_atom": 9.8, "centre_eV": -3.1, "lower_mark_eV": -3.4, "upper_mark_eV": -2.8}, "Ga 4s": {"electrons_per_atom": 1.3, "centre_eV": -6.25, "lower_mark_eV": -7.2, "upper_mark_eV": -3.2}, "Ga 4p": {"electrons_per_atom": 2.9, "centre_eV": -1.68, "lower_mark_eV": -3.9, "upper_mark_eV": -0.4}}, "states_at_the_fermi_level_per_eV_per_atom": 0.83, "mean_states_per_eV_per_atom_in_ranges_from_the_fermi_level": {"−1.5 to 0 eV": 0.57, "−0.3 to 0 eV": 0.75, "0 to 0.3 eV": 0.67, "0 to 1.5 eV": 0.6}, "shares_at_the_fermi_level_percent": {"Y 4d": 57, "Ga 4p": 9, "Pd 4d": 2, "Cu 3d": 1, "the rest": 30}, "states_at_the_fermi_level_per_eV_per_atom_of_its_element": {"Y 4d": 1.42, "Pd 4d": 0.12, "Cu 3d": 0.092, "Ga 4s": 0.026, "Ga 4p": 0.7}}, "ground_state": {"method": "r²SCAN", "program": "our DFT code", "energy_above_hull_meV_per_atom": 20, "magnetic_order": "none"}, "notes_on_the_results": {"notes": ["Within 1.5 eV of the Fermi level the density of states, per eV and atom and averaged over about 0.1 eV, is highest (0.93) at +1.45 eV. Within 1.5 eV of the Fermi level it is lowest (0.30) at the lower end of that range."]}, "run_times": {"this_property": ["Our DFT code, r²SCAN single point with density of states (9 atoms, 324 k-points, 1,700-point k-mesh for the density of states): 28 s on 16 vCPUs (AMD EPYC)."]}}